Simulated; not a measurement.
{"material": "amorphous SiO₂/largely crystalline HfO₂ with an oxide layer of 75% Sr and 25% Ti", "family": "dipole layers between amorphous silica and largely crystalline hafnia", "design": {"dopant": "Ti", "codopant": "Sr", "share": 75}, "added_cations_1e14_per_cm2": {"Sr": 5.44, "Ti": 1.81}, "method": "Learned potentials made this structure. NEP89 quenched the two films, and PET-MAD relaxed them, and then, with every mass set to 25 u, melted the middle of the stack at 5000 K, held it at 3200 K for 4.5 ps, cooled it to 1400 K in 9 ps and then to 100 K, and relaxed it. r²SCAN at 500 eV (PAW, Γ point, dipole correction) then relaxed it for up to 12 steps, towards 0.12 eV/Å. Atoms tagged 0 stayed where the potentials put them, and those tagged 2 moved as one body. The undoped stacks' and crystalline oxides' values were calculated beforehand in the DFT code, with the same PAW files. A threshold shift is the vacuum step of a blank, which is the same stack with a layer of HfO₂, less this stack's.", "check_against_measurements": "This method missed its check: for six elements, differences between mean shifts were 0.32 V off, where 0.25 was allowed and predicting no change gives 0.44. That supports a large change's direction, and not its size. The other quantities are unchecked. Measured with Sr alone, in other stacks: the most negative of five caps of unknown dose (Kirsch et al., Applied Physics Letters, 2008), whose shifts were 0.25 to 0.6 V in size (Sivasubramani et al., VLSI Symposium 2007). Measured with Ti alone, in other stacks: about +0.25 V for 1 nm of its oxide (Maeng et al., Applied Physics Letters 96, 082905, 2010).", "limits": "There is no silicon channel, gate metal or fixed charge, and the layer was put at the interface by hand. The potentials have no explicit long-range electrostatics. PET-MAD's energies favour large dipoles more than r²SCAN's do, so it probably exaggerates differences between layers. The slab's free faces can set its gap. The melt's height is fixed by an assumed volume for each oxide, which the added thickness mostly repeats.", "note": "This is one small glass. Its step scatters from glass to glass by 0.6 to 1.2 V, depending on the layer, so only the mean of many is a prediction. A state's shares are as the DFT code divides it among the atoms, and another division would give other shares.", "zero_of_the_shifts": "The blank only adds HfO₂ to HfO₂, which should shift nothing, yet its vacuum step lies 0.26 ± 0.05 V from that of the stack with no layer, for an unknown cause. So the zero of these shifts is unsure by about that much, and those from the blank were mostly more negative than the measured ones.", "threshold_shift_of_all_cells_V": {"mean": -0.927, "standard_error": 0.08, "cells": 128, "mean_from_the_stack_with_no_layer": -0.662}, "r2SCAN": {"vacuum_step_hafnia_less_silica_eV": 0.55, "slab_gap_eV": 3.535, "highest_filled_state_shares": {"Si": 0.0, "O": 0.95, "Hf": 0.05, "Ti": 0.0, "Sr": 0.0}, "lowest_empty_state_shares": {"Si": 0.01, "O": 0.22, "Hf": 0.02, "Ti": 0.74, "Sr": 0.01}, "threshold_shift_V": -0.946, "largest_force_left_eV_per_angstrom": 0.077, "dopants": {"Sr": {"effective_coordination_number": 5.66, "oxygen_bond_angstrom": 2.519, "share_of_its_oxygens_on_Si": 0.48, "share_of_its_oxygens_on_Hf": 0.61}, "Ti": {"effective_coordination_number": 3.89, "oxygen_bond_angstrom": 1.82, "share_of_its_oxygens_on_Si": 0.29, "share_of_its_oxygens_on_Hf": 0.29}}, "Si_O_Si_bridges": 41, "oxygens_on_one_Si": 14, "O_O_bonds": 0}, "structure_from_the_learned_potentials": {"cell_angstrom": [10.5, 10.5, 30.0], "elements": "Si O O Si Si Si Si O O Si Si O Si O O O O O O Si O O Si O O O O Si O Si O Si O O O O O O Si O O O Si O Si O Si Si O Si O Si Si O O Si O O O O O O O Si O Si O O O O O O O O O O Hf O O O O O O Hf Hf O Hf Hf Hf Hf O Hf O O Hf Hf Hf O O O O O O Hf Hf O O O O O O O Hf O O Hf O O O O O Hf O Hf O O O O O O O Hf O Hf O Hf Hf O O O Hf O Hf Hf Ti Ti Sr O O O Sr Sr O O O O O O Sr Sr O Sr", "tags": "111001111100101010001101100110101000101010111000011100101001101101110101111211211211111112111211211121221121112122111221211122121221121121112211111111111111111111", "positions_angstrom": [[0.192, 0.297, 13.216], [4.132, 4.228, 10.613], [3.33, 8.11, 11.614], [3.596, 3.694, 6.574], [5.059, 10.08, 8.394], [9.526, 3.296, 11.569], [2.76, 6.637, 11.928], [5.007, 0.585, 17.557], [0.328, 8.541, 11.391], [9.702, 9.527, 10.927], [6.963, 6.134, 8.162], [6.933, 4.547, 8.452], [4.289, 1.054, 16.082], [4.485, 0.013, 5.184], [9.648, 2.834, 19.768], [4.47, 0.942, 7.698], [10.395, 4.691, 11.436], [0.477, 1.61, 7.841], [4.698, 9.013, 7.246], [1.615, 8.083, 7.033], [0.297, 2.323, 11.122], [10.314, 5.93, 9.262], [4.222, 6.594, 6.527], [7.727, 6.45, 12.039], [8.198, 3.417, 10.615], [10.227, 4.294, 7.183], [6.672, 10.283, 8.561], [2.085, 6.448, 14.842], [8.833, 2.944, 12.987], [5.058, 1.201, 6.181], [6.883, 6.992, 9.497], [3.952, 9.093, 5.783], [9.963, 10.472, 9.643], [4.401, 7.62, 5.246], [2.312, 8.982, 5.824], [0.42, 6.954, 6.961], [4.388, 9.611, 9.75], [8.428, 6.353, 7.459], [4.169, 3.018, 9.566], [5.656, 6.439, 7.27], [9.445, 0.133, 12.19], [4.059, 3.789, 8.122], [1.892, 2.054, 11.463], [3.009, 1.943, 10.213], [7.19, 3.223, 9.346], [4.502, 2.638, 5.73], [7.608, 0.792, 7.662], [0.862, 3.185, 7.658], [8.03, 2.126, 8.533], [4.61, 9.108, 11.262], [1.634, 0.706, 12.422], [0.835, 5.022, 10.106], [9.959, 5.845, 7.7], [2.048, 3.235, 6.558], [4.636, 10.332, 12.266], [10.395, 0.1, 8.095], [5.863, 8.156, 11.53], [1.39, 3.783, 9.085], [3.802, 5.15, 5.926], [1.773, 6.761, 13.223], [2.531, 3.238, 12.409], [8.996, 0.065, 7.233], [9.176, 5.305, 17.7], [3.964, 4.062, 12.216], [0.916, 9.347, 7.834], [7.252, 7.522, 10.978], [5.748, 2.502, 9.746], [0.379, 9.437, 14.135], [6.688, 1.162, 6.346], [2.037, 5.932, 10.679], [2.917, 7.122, 7.442], [5.201, 3.443, 12.966], [10.085, 0.983, 17.478], [6.59, 1.602, 19.925], [4.246, 2.887, 20.569], [6.836, 0.317, 24.816], [3.661, 4.752, 16.937], [8.446, 6.114, 14.937], [8.766, 6.093, 23.176], [6.65, 8.42, 20.828], [7.325, 3.619, 15.277], [10.03, 4.053, 22.435], [3.919, 5.678, 12.572], [8.453, 1.393, 18.91], [3.862, 8.476, 17.019], [0.93, 8.619, 20.202], [4.029, 1.864, 18.888], [5.471, 6.734, 20.064], [0.35, 2.395, 21.469], [5.364, 5.893, 23.686], [9.182, 7.549, 21.044], [5.703, 2.28, 21.836], [3.754, 5.633, 20.088], [3.676, 9.485, 23.644], [0.986, 10.325, 18.88], [10.412, 6.053, 21.876], [7.703, 7.671, 22.47], [10.044, 3.707, 15.531], [8.156, 0.832, 15.27], [2.777, 5.034, 15.122], [6.748, 4.895, 24.66], [6.728, 5.797, 18.89], [0.468, 7.594, 22.94], [5.596, 9.936, 23.626], [2.365, 7.336, 19.592], [7.736, 2.651, 17.612], [7.51, 2.76, 22.726], [6.244, 6.175, 21.878], [3.233, 6.625, 17.732], [3.495, 7.884, 21.19], [2.088, 2.556, 22.561], [2.996, 7.687, 15.309], [2.84, 0.628, 22.388], [6.162, 7.964, 23.796], [5.506, 0.816, 15.062], [9.911, 10.042, 15.95], [5.118, 8.372, 18.82], [6.482, 0.349, 22.009], [4.722, 4.18, 22.663], [9.563, 10.367, 19.935], [3.61, 6.625, 24.188], [3.056, 4.236, 21.526], [2.634, 9.087, 18.496], [6.78, 10.156, 16.356], [8.645, 9.351, 23.087], [9.989, 0.885, 22.531], [1.522, 3.64, 20.266], [9.001, 2.48, 24.765], [5.443, 5.352, 16.255], [1.937, 5.719, 22.153], [4.556, 1.371, 23.212], [0.272, 4.35, 18.843], [3.758, 2.56, 16.205], [8.278, 1.009, 23.646], [1.436, 0.771, 20.752], [10.296, 9.432, 21.752], [8.402, 4.136, 23.861], [2.244, 1.387, 18.314], [0.233, 9.016, 17.406], [4.183, 0.369, 20.482], [2.56, 7.752, 22.944], [1.555, 9.683, 22.692], [6.75, 4.374, 17.443], [5.952, 10.031, 19.919], [8.704, 2.62, 14.868], [9.678, 5.459, 15.924], [9.814, 7.149, 13.061], [3.107, 10.446, 15.916], [0.575, 6.086, 19.749], [1.688, 4.23, 17.543], [8.867, 7.87, 18.622], [2.922, 9.485, 13.74], [0.582, 6.544, 15.421], [8.259, 8.788, 10.812], [4.972, 3.612, 18.142], [10.49, 1.323, 14.446], [8.347, 8.905, 16.124], [5.543, 8.707, 15.991], [6.359, 1.401, 12.866], [6.311, 5.515, 13.933], [7.35, 10.13, 18.345], [1.418, 2.297, 16.111]]}, "structure_after_r2SCAN": {"cell_angstrom": [10.5, 10.5, 30.0], "elements": "Si O O Si Si Si Si O O Si Si O Si O O O O O O Si O O Si O O O O Si O Si O Si O O O O O O Si O O O Si O Si O Si Si O Si O Si Si O O Si O O O O O O O Si O Si O O O O O O O O O O Hf O O O O O O Hf Hf O Hf Hf Hf Hf O Hf O O Hf Hf Hf O O O O O O Hf Hf O O O O O O O Hf O O Hf O O O O O Hf O Hf O O O O O O O Hf O Hf O Hf Hf O O O Hf O Hf Hf Ti Ti Sr O O O Sr Sr O O O O O O Sr Sr O Sr", "tags": "111001111100101010001101100110101000101010111000011100101001101101110101111211211211111112111211211121221121112122111221211122121221121121112211111111111111111111", "positions_angstrom": [[0.375, 0.393, 13.224], [4.194, 4.32, 10.577], [3.324, 8.248, 11.674], [3.596, 3.694, 6.574], [5.059, 10.08, 8.394], [9.604, 3.34, 11.579], [2.77, 6.75, 11.936], [5.387, 0.924, 17.555], [0.234, 8.462, 11.353], [9.696, 9.56, 10.951], [6.963, 6.134, 8.162], [6.933, 4.547, 8.452], [4.615, 1.303, 16.09], [4.485, 0.013, 5.184], [10.106, 3.072, 19.843], [4.47, 0.942, 7.698], [10.462, 4.726, 11.428], [0.477, 1.61, 7.841], [4.698, 9.013, 7.246], [1.615, 8.083, 7.033], [0.373, 2.352, 11.157], [10.337, 5.941, 9.25], [4.222, 6.594, 6.527], [7.868, 6.63, 12.113], [8.264, 3.425, 10.615], [10.227, 4.294, 7.183], [6.672, 10.283, 8.561], [2.256, 6.657, 14.864], [8.928, 3.019, 13.006], [5.058, 1.201, 6.181], [7.009, 6.978, 9.514], [3.952, 9.093, 5.783], [9.984, 10.489, 9.651], [4.401, 7.62, 5.246], [2.312, 8.982, 5.824], [0.42, 6.954, 6.961], [4.379, 9.619, 9.741], [8.428, 6.353, 7.459], [4.224, 3.074, 9.578], [5.656, 6.439, 7.27], [9.594, 0.159, 12.243], [4.059, 3.789, 8.122], [1.981, 2.127, 11.456], [3.082, 2.004, 10.206], [7.231, 3.241, 9.359], [4.502, 2.638, 5.73], [7.608, 0.792, 7.662], [0.862, 3.185, 7.658], [8.03, 2.126, 8.533], [4.662, 9.133, 11.253], [1.793, 0.751, 12.372], [0.879, 5.072, 10.103], [9.959, 5.845, 7.7], [2.048, 3.235, 6.558], [4.86, 10.378, 12.214], [10.395, 0.1, 8.095], [5.827, 8.064, 11.454], [1.39, 3.783, 9.085], [3.802, 5.15, 5.926], [1.828, 6.864, 13.259], [2.62, 3.324, 12.386], [8.996, 0.065, 7.233], [9.671, 5.611, 17.872], [4.04, 4.184, 12.188], [0.916, 9.347, 7.834], [7.309, 7.6, 10.989], [5.79, 2.538, 9.774], [0.611, 9.562, 14.166], [6.688, 1.162, 6.346], [2.065, 6.015, 10.676], [2.917, 7.122, 7.442], [5.297, 3.57, 12.914], [10.452, 1.205, 17.51], [7.049, 1.856, 19.986], [4.708, 3.119, 20.648], [7.322, 0.586, 24.881], [3.921, 4.929, 16.909], [8.584, 6.188, 15.182], [9.252, 6.362, 23.24], [7.154, 8.671, 20.848], [7.438, 3.67, 15.281], [10.516, 4.322, 22.499], [3.956, 5.79, 12.528], [8.885, 1.68, 18.941], [4.156, 8.628, 17.029], [1.397, 8.899, 20.272], [4.384, 2.052, 19.004], [5.905, 7.005, 20.136], [0.834, 2.66, 21.544], [5.85, 6.162, 23.75], [9.668, 7.811, 21.12], [6.186, 2.565, 21.911], [4.219, 5.888, 20.141], [4.162, 9.754, 23.708], [1.389, 10.574, 18.927], [10.896, 6.321, 21.961], [8.188, 7.94, 22.534], [10.246, 3.874, 15.558], [8.468, 1.013, 15.444], [2.975, 5.254, 15.136], [7.234, 5.164, 24.724], [7.07, 6.007, 18.893], [0.954, 7.863, 23.004], [6.082, 10.205, 23.69], [2.806, 7.589, 19.668], [8.192, 3.026, 17.694], [7.996, 3.029, 22.791], [6.717, 6.45, 21.929], [3.531, 6.812, 17.765], [3.982, 8.133, 21.253], [2.574, 2.825, 22.625], [3.2, 7.89, 15.301], [3.326, 0.897, 22.453], [6.648, 8.233, 23.86], [5.803, 0.95, 15.049], [10.214, 10.226, 16.017], [5.494, 8.613, 18.876], [6.967, 0.618, 22.073], [5.208, 4.449, 22.727], [10.004, 10.65, 19.995], [4.096, 6.894, 24.252], [3.538, 4.502, 21.594], [3.025, 9.323, 18.515], [7.073, 10.324, 16.422], [9.131, 9.62, 23.152], [10.475, 1.154, 22.596], [2.014, 3.896, 20.319], [9.487, 2.749, 24.83], [5.689, 5.568, 16.261], [2.423, 5.988, 22.218], [5.042, 1.64, 23.277], [0.701, 4.605, 18.954], [4.063, 2.812, 16.057], [8.764, 1.278, 23.711], [1.921, 1.044, 20.795], [10.777, 9.703, 21.829], [8.888, 4.405, 23.925], [2.63, 1.637, 18.321], [0.594, 9.254, 17.466], [4.634, 0.589, 20.547], [3.046, 8.021, 23.008], [2.041, 9.952, 22.756], [6.973, 4.589, 17.482], [6.414, 10.278, 19.992], [8.89, 2.783, 14.936], [9.946, 5.612, 16.07], [9.867, 7.384, 13.3], [3.431, 10.68, 15.982], [1.062, 6.347, 19.842], [1.982, 4.408, 17.541], [9.28, 8.088, 18.719], [3.211, 9.748, 13.825], [0.773, 6.764, 15.499], [8.17, 8.982, 10.839], [5.233, 3.797, 18.141], [10.737, 1.47, 14.417], [8.665, 9.07, 16.181], [5.831, 8.879, 16.033], [6.52, 1.547, 12.81], [6.488, 5.576, 13.949], [7.738, 10.407, 18.378], [1.697, 2.496, 16.093]]}, "run_times": ["melt and quench of 2 cells with the learned potential PET-MAD, 64 runs (162 atoms): 2,042 to 5,028 s each on 4 vCPUs (AMD EPYC, Intel Xeon).", "r²SCAN relaxation, 128 runs (162 atoms): 118 to 1,230 s each on 16 vCPUs (AMD EPYC, Intel Xeon).", "HSE06 single point, 4 runs (162 atoms): 370 to 527 s each on 16 vCPUs (AMD EPYC)."]}